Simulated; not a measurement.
{"formula": "AuScSnS3", "space_group": "Pnma", "property": "relaxed structure and formation energy", "method": {"name": "r²SCAN", "program": "dft", "known_error": "On compounds other than oxides and halides in our tests, it missed measured formation enthalpies by 0.06 eV per atom and volumes by 1.6% on average. Its competing phases and elements may have used any of our builds. Put on one zero, their energies agreed within 0.13 meV per atom in nine of ten, but about one magnetic run in fifty ended in another state."}, "notes": ["A learned potential took the relaxation's first steps, and DFT finished it. No distortion of lower symmetry was looked for, except any that an order of spins or orbitals brings, so the crystal may be unstable against one.", "The values with spin–orbit coupling rest on a further run, with no atom moved. All the others leave it out.", "The hull is built from a list of measured and predicted phases of these elements, in the same method. Most of those were relaxed by a learned potential and then loosely by DFT, which in a few left the potential's cell as it was.", "In our tests the cohesive energies of 22 transition metals missed by 0.4 eV per atom on average, and a compound carries its elements' errors in proportion.", "A label such as S1 counts that element's sites, in the structure's order.", "The formation energy is relative to fcc Au, hcp Sc (ferromagnetic in r²SCAN, unlike the real metal; the moments lower that metal by about 40 meV per Sc atom), grey Sn and orthorhombic S₈.", "Our list of phases has no other structure of this formula, so none was compared."], "caution": "Some of these results are doubtful; see the notes after them.", "structure": {"cell": {"a": 9.774, "b": 3.814, "c": 14.372}, "sites": [["Au", "4c", 0.1848, 0.25, 0.145], ["Sc", "4c", 0.1549, 0.25, 0.4577], ["Sn", "4c", 0.0329, 0.25, 0.7997], ["S", "4c", 0.0055, 0.25, 0.606], ["S", "4c", 0.1716, 0.25, 0.9852], ["S", "4c", 0.2785, 0.25, 0.2929]], "relaxed_in": "r²SCAN", "before_relaxation": {"source": "a calculated one from the Open Quantum Materials Database", "space_group": "Pnma", "cell": {"a": 9.852, "b": 3.838, "c": 14.412}, "sites": [["Au", "4c", 0.1904, 0.25, 0.1458], ["Sc", "4c", 0.1552, 0.25, 0.4601], ["Sn", "4c", 0.0294, 0.25, 0.7993], ["S", "4c", 0.0027, 0.25, 0.6056], ["S", "4c", 0.1723, 0.25, 0.9857], ["S", "4c", 0.281, 0.25, 0.2953]]}}, "values": {"formation_energy_eV_per_atom": -1.089, "energy_above_hull_meV_per_atom": 31, "cohesive_energy_eV_per_atom": 4.35, "band_gap_eV": 0.34, "gap_is_direct": false, "least_direct_gap_eV": 1.27, "density_g_per_cm3": 5.66, "volume_Å3_per_atom": 22.32, "magnetic_order": "none", "formation_energy_with_spin_orbit_eV_per_atom": -1.083, "band_gap_with_spin_orbit_eV": 0.31, "least_direct_gap_with_spin_orbit_eV": 1.21, "dimensions_of_bonding": 3, "is_polar": false, "nearest_neighbours_Å": {"Au–S": 2.3, "Sc–S": 2.58, "Sn–S": 2.65}, "neighbours": {"Au": "2 S at 2.30 and 2.32 Å (160° apart) and 2 Sn at 2.97 Å", "Sc": "6 S (3 at 2.58, 2 at 2.63 and 1 at 2.66 Å) [ScS₆ octahedron, angles 81 to 104°]", "Sn": "4 S (2 at 2.65, 1 at 2.80 and 1 at 2.99 Å) and 2 Au at 2.97 Å [SnS₄, all to one side, with angles of 74, 92 and 159°]", "S1": "3 Sc (1 at 2.58 and 2 at 2.63 Å) and 1 Sn at 2.80 Å", "S2": "1 Au at 2.30 Å, 2 Sc at 2.58 Å and 1 Sn at 2.99 Å", "S3": "1 Au at 2.32 Å, 2 Sn at 2.65 Å and 1 Sc at 2.66 Å"}, "shortest_distances_of_other_pairs_Å": {"Au–Sc": 3.65, "Sc–Sc": 3.78, "Au–Au": 3.81, "Sn–Sn": 3.81}, "lowest_mixture_of_other_formulas": [{"formula": "Sc2S3", "space_group": "Fddd", "share_of_atoms": 0.417, "formation_energy_eV_per_atom": -2.197, "structure_is_from": "the Materials Project"}, {"formula": "Sn2S3", "space_group": "Pnma", "share_of_atoms": 0.417, "formation_energy_eV_per_atom": -0.491, "structure_is_from": "the Materials Project"}, {"formula": "Au", "share_of_atoms": 0.167}], "energy_above_that_mixture_meV_per_atom": 31}, "notes_on_the_results": {"notes": ["With a gap as narrow as this crystal's, r²SCAN can put the wrong valley lowest, as it does in Ge.", "Through its 6 S, Sc shares edges with 4 Sc and 2 Sn, and corners with 3 Sn. Through its 4 S, Sn shares edges with 2 Sc, and corners with 3 Sc and 2 Sn (Sn–S–Sn 92°). That count leaves out Au.", "No moments survive from a start with parallel spins.", "The band gap is indirect, from a point near k = (0.13, 0.01, 0.02) to a point near k = (0, 0.45, 0). The least direct gap lies at a point near k = (0, 0.43, 0.02). Here k is in the reciprocal axes of the conventional cell.", "In r²SCAN, a gap as narrow as this crystal's is often half the real one, or less."]}, "run_times": {"relaxation_and_ground_state": ["The learned potential PET-MAD, first guess at the structure, which DFT may not use (24 atoms): 12 s on 4 vCPUs (Intel Xeon).", "r²SCAN single point, 2 runs (24 atoms): 24 s (24 k-points) and 46 s (20 k-points, spin-polarised) on 4 vCPUs (Intel Xeon).", "r²SCAN single point, 2 runs (24 atoms): 11 s (72 k-points) and 15 s (96 k-points) on 16 vCPUs.", "r²SCAN relaxation (24 atoms, 32 k-points, 7 steps): 14 s on 16 vCPUs (AMD EPYC).", "r²SCAN single point with band energies, 3 runs (24 atoms, 48 k-points): from 10 s (bands at 34 k-points) to 27 s (bands at 77 k-points) on 16 vCPUs, summing to 48 s.", "r²SCAN+SOC single point with band energies (24 atoms, 24 k-points, bands at 15 k-points): 21 s on 16 vCPUs (AMD EPYC).", "Together these used 35 vCPU-minutes."]}}